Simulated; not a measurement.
{"formula": "Na3LiZr2O6", "space_group": "C2/m", "property": "relaxed structure and formation energy", "method": {"name": "r²SCAN", "program": "dft", "known_error": "On oxides and halides in our tests, it missed measured formation enthalpies by 0.07 eV per atom and volumes by 1% on average. Its competing phases and elements may have used any of our builds. Put on one zero, their energies agreed within 0.13 meV per atom in nine of ten, but about one magnetic run in fifty ended in another state."}, "notes": ["A learned potential took the relaxation's first steps, and DFT finished it. No distortion of lower symmetry was looked for, except any that an order of spins or orbitals brings, so the crystal may be unstable against one.", "The hull is built from a list of measured and predicted phases of these elements, in the same method. Most of those were relaxed by a learned potential and then loosely by DFT, which in a few left the potential's cell as it was.", "In our tests the cohesive energies of 22 transition metals missed by 0.4 eV per atom on average, and a compound carries its elements' errors in proportion.", "A label such as Na1 counts that element's sites, in the structure's order.", "The formation energy is relative to bcc Na, bcc Li, ω-Zr (lower in r²SCAN than its usual form) and O₂ molecules.", "Our list of phases has no other structure of this formula, so none was compared.", "The gap in r²SCAN is typically 20 to 30% too narrow, by our tests."], "values": {"formation_energy_eV_per_atom": -2.84, "energy_above_hull_meV_per_atom": 5, "cohesive_energy_eV_per_atom": 5.61, "band_gap_eV": 4.99, "gap_is_direct": false, "least_direct_gap_eV": 5.02, "density_g_per_cm3": 4.12, "volume_Å3_per_atom": 11.92, "magnetic_order": "none", "dimensions_of_bonding": 3, "is_polar": false, "nearest_neighbours_Å": {"Zr–O": 2.11, "Li–O": 2.28, "Na–O": 2.32}, "neighbours": {"Na1": "6 O (2 at 2.32 and 4 at 2.47 Å) [NaO₆ octahedron, angles 80 to 100°]", "Na2": "6 O (2 at 2.38, 2 at 2.41 and 2 at 2.48 Å) [NaO₆ octahedron, angles 79 to 103°]", "Li": "6 O at 2.28 Å [LiO₆ octahedron, angles 83 to 97°]", "Zr": "6 O (4 at 2.11 and 2 at 2.12 Å) [ZrO₆ octahedron, angles 82 to 94°]", "O1": "2 Zr at 2.12 Å, 1 Li at 2.28 Å and 3 Na (1 at 2.32 and 2 at 2.41 Å)", "O2": "2 Zr at 2.11 Å, 1 Li at 2.28 Å and 3 Na (1 at 2.38, 1 at 2.47 and 1 at 2.48 Å)"}, "shortest_distances_of_other_pairs_Å": {"Na–Na": 3.0, "Li–Zr": 3.18, "Zr–Zr": 3.18, "Na–Li": 3.23, "Na–Zr": 3.28}, "lowest_mixture_of_other_formulas": [{"formula": "Na2ZrO3", "space_group": "C2/c", "share_of_atoms": 0.75, "formation_energy_eV_per_atom": -2.808, "structure_is_from": "the Materials Project"}, {"formula": "Li2ZrO3", "space_group": "C2/c", "share_of_atoms": 0.25, "formation_energy_eV_per_atom": -2.957, "structure_is_from": "the Materials Project"}], "energy_above_that_mixture_meV_per_atom": 5}, "structure": {"cell": {"a": 5.528, "b": 9.554, "c": 5.721, "beta": 108.84}, "sites": [["Na", "2a", 0, 0, 0], ["Na", "4g", 0, 0.3431, 0], ["Li", "2d", 0, 0.5, 0.5], ["Zr", "4h", 0, 0.1675, 0.5], ["O", "4i", 0.2137, 0, 0.7108], ["O", "8j", 0.2489, 0.3215, 0.7103]], "relaxed_in": "r²SCAN", "before_relaxation": {"source": "a calculated one from the Alexandria database", "space_group": "C2/m", "cell": {"a": 5.592, "b": 9.667, "c": 5.815, "beta": 108.77}, "sites": [["Na", "2a", 0, 0, 0], ["Na", "4g", 0, 0.3425, 0], ["Li", "2d", 0, 0.5, 0.5], ["Zr", "4h", 0, 0.1675, 0.5], ["O", "4i", 0.2135, 0, 0.7109], ["O", "8j", 0.2488, 0.3215, 0.7099]]}}, "notes_on_the_results": {"notes": ["Through its 6 O, each Na shares edges with 6 Na, 2 Li and 4 Zr, and corners with 2 Li and 4 Zr. Through its 6 O, Li shares edges with 6 Na and 6 Zr, and corners with 6 Na. Through its 6 O, Zr shares edges with 6 Na, 3 Li and 3 Zr, and corners with 6 Na.", "No moments survive from a start with parallel spins.", "The band gap is indirect, from Γ to the zone-boundary point k = (0, 1, 0). The least direct gap lies at the zone-boundary point k = (0, 1, 0). Here k is in the reciprocal axes of the conventional cell."]}, "run_times": {"relaxation_and_ground_state": ["The learned potential PET-MAD, first guess at the structure, which DFT may not use (12 atoms): 9 s on 4 vCPUs (AMD EPYC).", "r²SCAN single point, 2 runs (12 atoms): 19 s (4×4×4 k-mesh, spin-polarised) and 30 s (256 k-points) on 4 vCPUs (Intel Xeon).", "r²SCAN relaxation (12 atoms, 4×4×4 k-mesh, 5 steps): 14 s on 4 vCPUs (Intel Xeon).", "r²SCAN single point with band energies (12 atoms, 4×4×4 k-mesh, bands at 150 k-points): 4 s on 16 vCPUs (AMD EPYC).", "r²SCAN single point with band energies (12 atoms, 4×4×4 k-mesh, bands at 37 k-points): 13 s on 4 vCPUs (Intel Xeon).", "Together these used 6.7 vCPU-minutes."]}}